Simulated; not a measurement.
{"formula": "HgCd2Se2S", "space_group": "Cmc2_1", "property": "electronic permittivity and Born charges", "method": {"name": "HSE06 perturbation theory, with the ions held, on the structure from r²SCAN+rVV10", "program": "dft", "known_error": "In our tests of HSE06 on 19 crystals without moments, the electronic permittivity was typically 2% from the measured one, and at worst 35% too low."}, "notes": ["Those differ slightly, which adds to the error of any difference between the runs, and can by itself fail a check.", "The structure's stability wasn't tested in HSE06.", "The values leave out spin–orbit coupling.", "The remaining notes are on the crystal's structure and ground state.", "Without spin–orbit coupling, a narrow gap in r²SCAN+rVV10 of a compound of Sb, Te, Hg or Tl can be too wide as well as too narrow."], "caution": "Some of these results are doubtful; see the notes after them.", "values": {"electronic_permittivity": null, "refractive_index": null, "principal_refractive_indices": null, "birefringence": null, "reflectance_below_the_gap": null, "electronic_polarisability_Å3_per_formula_unit": null, "electronic_permittivity_tensor": null, "born_charges_e": null}, "structure": {"cell": {"a": 12.792, "b": 7.381, "c": 6.971}, "sites": [["Hg", "4a", 0, 0.1589, 0], ["Cd", "8b", 0.162, 0.328, 0.4823], ["Se", "8b", 0.166, 0.3331, 0.8616], ["S", "4a", 0, 0.1644, 0.3664]], "relaxed_in": "r²SCAN+rVV10", "starting_structure": "a calculated one from the Alexandria database"}, "ground_state": {"method": "r²SCAN+rVV10", "program": "dft", "energy_above_hull_meV_per_atom": 29, "magnetic_order": "none"}, "notes_on_the_results": {"notes": ["The numbers that follow are only as calculated, and are too unsure to count as results. The response to a field didn't converge with the k-points of our usual mesh, and no finer one was run.", "Electronic permittivity ε∞, with the ions held: 6.25 along a, 6.23 along b and 6.59 along c, with a mean of 6.35. Well below the gap and above the vibrations, the mean gives a refractive index of 2.521, and the birefringence is 0.071.", "Born charges in e, as means over directions: Hg +2.65, Cd +2.24, Se −2.27, S −2.59.", "Where the gap without exact exchange is narrow or closed, as it is here, HSE06's electronic permittivity can be far off."]}, "run_times": {"this_property": ["HSE06 single point (12 atoms, 36 k-points): 45 s on 16 vCPUs (AMD EPYC).", "HSE06 DFPT permittivity and Born charges with their ground state (12 atoms, 36 k-points): 19 min on 32 vCPUs (AMD EPYC).", "r²SCAN DFPT permittivity and Born charges with their ground state (12 atoms, 36 k-points): 2.4 min on 16 vCPUs (AMD EPYC).", "r²SCAN DFPT permittivity and Born charges with their ground state (12 atoms, 120 k-points, further k-points of its own for the field's response): 2.1 min on 16 vCPUs (AMD EPYC).", "Together these used 11 vCPU-hours."]}}